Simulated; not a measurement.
{"formula": "AgMg5Se6", "space_group": "C2/m", "property": "relaxed structure and formation energy", "method": {"name": "r²SCAN", "program": "dft", "known_error": "On compounds other than oxides and halides in our tests, it missed measured formation enthalpies by 0.06 eV per atom and volumes by 1.6% on average. Its competing phases and elements may have used any of our builds. Put on one zero, their energies agreed within 0.13 meV per atom in nine of ten, but about one magnetic run in fifty ended in another state."}, "notes": ["A learned potential took the relaxation's first steps, and DFT finished it. No distortion of lower symmetry was looked for, except any that an order of spins or orbitals brings, so the crystal may be unstable against one.", "The hull is built from a list of measured and predicted phases of these elements, in the same method. Most of those were relaxed by a learned potential and then loosely by DFT, which in a few left the potential's cell as it was.", "In our tests the cohesive energies of 22 transition metals missed by 0.4 eV per atom on average, and a compound carries its elements' errors in proportion.", "The states at the Fermi level are averaged over about 0.1 eV.", "A label such as Mg1 counts that element's sites, in the structure's order.", "The formation energy is relative to fcc Ag, hcp Mg and trigonal Se.", "Our list of phases has no other structure of this formula, so none was compared."], "structure": {"cell": {"a": 6.776, "b": 11.605, "c": 6.776, "beta": 110.94}, "sites": [["Ag", "2a", 0, 0, 0], ["Mg", "2d", 0, 0.5, 0.5], ["Mg", "4g", 0, 0.3344, 0], ["Mg", "4h", 0, 0.1604, 0.5], ["Se", "4i", 0.2644, 0, 0.7408], ["Se", "8j", 0.2458, 0.1685, 0.2501]], "relaxed_in": "r²SCAN", "before_relaxation": {"source": "a calculated one from the Alexandria database", "space_group": "C2/m", "cell": {"a": 6.792, "b": 11.729, "c": 6.792, "beta": 110.36}, "sites": [["Ag", "2a", 0, 0, 0], ["Mg", "2d", 0, 0.5, 0.5], ["Mg", "4g", 0, 0.3336, 0], ["Mg", "4h", 0, 0.1613, 0.5], ["Se", "4i", 0.2607, 0, 0.7442], ["Se", "8j", 0.2498, 0.1691, 0.2521]]}}, "values": {"formation_energy_eV_per_atom": -1.178, "energy_above_hull_meV_per_atom": 67, "cohesive_energy_eV_per_atom": 3.39, "band_gap_eV": 0.0, "states_at_fermi_level_per_eV_per_atom": 0.44, "unenhanced_sommerfeld_coefficient_mJ_per_K2_per_mol_of_atoms": 1.04, "density_g_per_cm3": 4.69, "volume_Å3_per_atom": 20.73, "magnetic_order": "none", "dimensions_of_bonding": 3, "is_polar": false, "nearest_neighbours_Å": {"Mg–Se": 2.66, "Ag–Se": 2.73}, "neighbours": {"Ag": "6 Se (4 at 2.73 and 2 at 2.92 Å) [AgSe₆ octahedron]", "Mg1": "6 Se (2 at 2.66 and 4 at 2.75 Å) [MgSe₆ octahedron]", "Mg2": "6 Se (4 at 2.71 and 2 at 2.82 Å) [MgSe₆ octahedron]", "Mg3": "6 Se (2 at 2.69 and 4 at 2.77 Å) [MgSe₆ octahedron]", "Se1": "5 Mg (1 at 2.66, 2 at 2.69 and 2 at 2.71 Å) and 1 Ag at 2.92 Å", "Se2": "5 Mg at 2.71 to 2.82 Å and 1 Ag at 2.73 Å"}, "shortest_distances_of_other_pairs_Å": {"Mg–Mg": 3.72, "Ag–Mg": 3.84}, "lowest_mixture_of_other_formulas": [{"formula": "MgSe", "space_group": "P6_3mc", "share_of_atoms": 0.833, "formation_energy_eV_per_atom": -1.473, "structure_is_from": "the Materials Project"}, {"formula": "AgSe2", "space_group": "Pnnm", "share_of_atoms": 0.083, "formation_energy_eV_per_atom": -0.088, "structure_is_by_analogy": true}, {"formula": "Ag2Se", "space_group": "P2_12_12_1", "share_of_atoms": 0.083, "formation_energy_eV_per_atom": -0.132, "structure_is_from": "the Materials Project"}], "energy_above_that_mixture_meV_per_atom": 67}, "notes_on_the_results": {"notes": ["Through its 6 Se, Ag shares edges with 12 Mg, and corners with 6 Mg. Through their 6 Se, Mg1 and Mg3 each share edges with 2 Ag and 10 Mg, and corners with 2 Ag and 4 Mg (Mg–Se–Mg 174 to 179°). Through its 6 Se, Mg2 shares edges with 3 Ag and 9 Mg, and corners with 6 Mg (Mg–Se–Mg 174 to 179°).", "The MgSe in the mixture lies 11 meV per atom below a measured form, which is in space group Fm-3m (COD 9008673).", "No lower state came from starting with parallel spins.", "Its Fermi level lies about 0.6 eV below a gap of about 1.6 eV, with 1 hole between them for every 12 atoms."]}, "run_times": {"relaxation_and_ground_state": ["The learned potential PET-MAD, first guess at the structure, which DFT may not use (12 atoms): 14 s on 4 vCPUs (AMD EPYC).", "r²SCAN single point, 2 runs (12 atoms): 15 s (135 k-points, light settings) and 20 s (36 k-points, spin-polarised) on 4 vCPUs (Intel Xeon).", "r²SCAN single point, 3 runs (12 atoms): from 10 s (135 k-points, spin-polarised, light settings) to 14 s (360 k-points) on 16 vCPUs (AMD EPYC), summing to 34 s.", "r²SCAN relaxation (12 atoms, 180 k-points, 7 steps): 14 s on 16 vCPUs (AMD EPYC).", "r²SCAN single point with band energies (12 atoms, 192 k-points, bands at 222 k-points): 17 s on 16 vCPUs (AMD EPYC).", "Together these used 21 vCPU-minutes."]}}